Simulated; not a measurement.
{"formula": "Zr2NiSb", "space_group": "P2_1/m", "property": "electric field gradients and quadrupole couplings", "method": {"name": "r²SCAN", "program": "our DFT code", "known_error": "In our tests on 74 crystals, none a known magnet or with a U, 83 quadrupole couplings lay typically 10% from the measured ones, but small ones can be far off, and in four salts with nearly degenerate d orbitals Fe's Mössbauer splittings were mostly 1.6 to 3 times too large."}, "notes": ["The gradients are for atoms at rest. Vzz is the tensor's principal value of largest size. A coupling is the size of eQVzz/h, for the isotope's tabulated quadrupole moment Q (Stone, IAEA, INDC(NDS)-0833, 2021). A site's number counts its element's sites in the structure's order.", "Spin–orbit coupling is left out, which can move the gradients at and beside Sb. In our tests it moved some heavy elements' by next to nothing, and Bi's in Bi₂Se₃ by over half.", "The gradient at Ni is less sure than the known error says. In our repeats of gradients over 0.3 × 10²¹ V/m² that passed our other checks, our DFT code's and VASP's sizes differed by over a quarter at 17 of 48 sites of Ni and 12 of 44 of Ir, against 4% of all others.", "The gradients are those of the magnetic state, whose order, uneven filling of the orbitals or slight distortion can give a site a gradient or an asymmetry that the structure's symmetry forbids. Where it makes a site's atoms differ, the largest is given. An NQR line leaves out the hyperfine field of that order, which would split it."], "caution": "Some of these results are doubtful; see the notes after them.", "structure": {"cell": {"a": 5.61, "b": 3.821, "c": 7.839, "beta": 109.41}, "sites": [["Zr", "2e", 0.1863, 0.25, 0.4091], ["Zr", "2e", 0.7505, 0.25, 0.9431], ["Ni", "2e", 0.125, 0.25, 0.7966], ["Sb", "2e", 0.6264, 0.25, 0.2883]], "relaxed_in": "r²SCAN", "starting_structure": "a calculated one from the Alexandria database"}, "values": {"sites": {"Zr1": {"Vzz_1e21_V_per_m2": 2.2, "asymmetry": 0.37, "isotope": "91Zr", "quadrupole_coupling_size_MHz": 9.35, "highest_NQR_line_MHz": 2.73}, "Zr2": {"Vzz_1e21_V_per_m2": -3.07, "asymmetry": 0.75, "isotope": "91Zr", "quadrupole_coupling_size_MHz": 13.1, "highest_NQR_line_MHz": 3.61}, "Ni": {"Vzz_1e21_V_per_m2": -3.04, "asymmetry": 0.04, "isotope": "61Ni", "quadrupole_coupling_size_MHz": 11.9, "highest_NQR_line_MHz": 5.96}, "Sb": {"Vzz_1e21_V_per_m2": -2.28, "asymmetry": 0.85, "Vzz_axis": "at 83° to its shortest bond (to Ni)", "isotope": "121Sb", "quadrupole_coupling_size_MHz": 29.9, "highest_NQR_line_MHz": 8.1}}}, "ground_state": {"method": "r²SCAN", "program": "our DFT code", "energy_above_hull_meV_per_atom": 48, "magnetic_order": "antiferromagnetic", "kind_of_order_is_decided_in_this_method": false}, "notes_on_the_results": {"notes": ["By Löwdin's projections, Sb's p orbital along the axis of Vzz holds 1.29 electrons, and the two across it 1.29 each on average. These counts move charge from anions to cations, so they compare only between sites with like neighbours, and to about 0.03 electron. In our tests an imbalance of under 0.2 electron followed the gradient poorly.", "At Zr1, Zr2 and Ni, a coarser mesh of k-points may change the gradient by up to a quarter, or by 0.04 × 10²¹ V/m² where it is small.", "Where the asymmetry is near 1, Vzz's sign and axis say little.", "The remaining notes are on the crystal's structure and ground state.", "The magnetic order is undecided, since the lowest states are too close to rank with confidence. DFT often gives a metal weak moments that the real one lacks, so this one's may not be real."]}, "run_times": {"this_property": ["Our DFT code, r²SCAN single point with electric field gradients, 2 runs (16 atoms, spin-polarised): 1.9 min (280 k-points) and 3.3 min (576 k-points) on 16 vCPUs (AMD EPYC).", "Our DFT code, r²SCAN single point (16 atoms, 320 k-points, spin-polarised): 2.7 min on 16 vCPUs (AMD EPYC).", "Together these used 2.1 vCPU-hours."]}}